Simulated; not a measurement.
{"formula": "Nb2Ni3Pt4", "space_group": "C2/m", "property": "plasma frequency and Fermi velocity", "method": {"name": "r²SCAN", "program": "The DFT code and BoltzTraP2 26.3.1", "known_error": "In our tests on 28 metals, its plasma frequencies missed the measured ones by 13% in the median and were mostly too high, most of all in the magnets Fe and FeSn, at 1.7 and 2.6 times the measured."}, "notes": ["BoltzTraP2 interpolated the bands from 1320 irreducible k-points. The sums over the Fermi surface are at 300 K, without spin–orbit coupling. The plasma frequency is Drude's, unscreened. All electrons are taken to have one mean free path λ, which isn't calculated. Correlations that make electrons heavier are left out."], "values": {"plasma_frequency_eV": 3.33, "rms_fermi_velocity_1e5_m_per_s": 3.19, "resistivity_times_mean_free_path_1e-16_ohm_m2": 14.9, "lowest_plasma_frequency_eV": 2.63, "highest_plasma_frequency_eV": 3.65, "resistivity_times_mean_free_path_along_best_axis_1e-16_ohm_m2": 12.4, "resistivity_times_mean_free_path_along_worst_axis_1e-16_ohm_m2": 24.6}, "structure": {"cell": {"a": 8.725, "b": 3.846, "c": 8.052, "beta": 110.05}, "sites": [["Nb", "4i", 0.3249, 0, 0.7659], ["Ni", "2a", 0, 0, 0], ["Ni", "4i", 0.3355, 0, 0.4483], ["Pt", "4i", 0.0131, 0, 0.3378], ["Pt", "4i", 0.3373, 0, 0.1113]], "relaxed_in": "r²SCAN", "starting_structure": "a calculated one from the Alexandria database"}, "ground_state": {"method": "r²SCAN", "program": "dft", "energy_above_hull_meV_per_atom": 53, "magnetic_order": "none"}, "notes_on_the_results": {"notes": ["The plasma frequency is 3.65 eV along b, 3.62 at 9° from c and 2.63 at 9° from the normal to the bc plane, with a root mean square of 3.33. On their own k-mesh, these sums have 0.59 states per eV and atom at the Fermi level.", "The resistivity times λ is 12.4 × 10⁻¹⁶ Ω m² along b, 12.6 at 8° from c and 24.6 at 8° from the normal to the bc plane, with a harmonic mean of 14.9."]}, "run_times": {"this_property": ["r²SCAN single point with band energies, 6 runs (9 atoms, 384 k-points): from 11 s (bands at 181 k-points) to 17 s (bands at 660 k-points) on 16 vCPUs (AMD EPYC), summing to 86 s.", "BoltzTraP2, band interpolation and Boltzmann transport, 3 runs (9 atoms, 6 bands): from 4 s (181 irreducible k-points) to 8 s (1,320 irreducible k-points) on 4 vCPUs (AMD EPYC), summing to 16 s.", "Together these used 24 vCPU-minutes."]}}